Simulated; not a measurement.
{"formula": "Rb2Te5", "space_group": "C2/m", "property": "effective masses", "method": {"name": "r²SCAN+rVV10 without spin–orbit coupling or phonons, as the bare bands' conductivity masses, averaged over each edge's carriers at 300 K", "program": "The DFT code and BoltzTraP2 26.3.1", "known_error": "In our tests against HSE06 with spin–orbit coupling, r²SCAN's mean masses were 8% off for the electrons of 12 semiconductors and 13% off for the holes of nine, which were mostly too light."}, "notes": ["A carrier's mass is the harmonic mean over directions.", "The distance to the next band is the least at one k-point, among the states within 0.1 eV of the edge.", "Spin–orbit coupling on its heavy atoms can change the masses markedly.", "Coordinates of k are in the reciprocal axes of the conventional cell."], "caution": "The crystal's structure or ground state is in some doubt; see the notes after the results.", "structure": {"cell": {"a": 11.611, "b": 9.1, "c": 5.776, "beta": 116.96}, "sites": [["Rb", "4i", 0.3169, 0, 0.6438], ["Te", "2a", 0, 0, 0], ["Te", "8j", 0.093, 0.2415, 0.7596]], "relaxed_in": "r²SCAN+rVV10", "starting_structure": "a calculated one from the Materials Project"}, "values": {"electron_mass_mₑ": 0.22, "electron_masses_by_direction_mₑ": {"at 28° from the normal to the bc plane": 0.079, "at 28° from c": 2.0, "along b": 2.5}, "electron_density_of_states_mass_mₑ": 1.1, "effective_density_of_conduction_states_at_300_K_per_cm3": 2.8e+19, "conduction_bottom_at": "near k = (0, 0.51, 0.5)", "distance_to_the_next_conduction_band_eV": 0.56, "hole_mass_mₑ": 0.36, "hole_masses_by_direction_mₑ": {"along b": 0.2, "at 13° from the normal to the ab plane": 0.46, "at 13° from a": 0.89}, "hole_density_of_states_mass_mₑ": 0.41, "effective_density_of_valence_states_at_300_K_per_cm3": 6.7e+18, "valence_top_at": "Γ", "distance_to_the_next_valence_band_eV": 0.87}, "ground_state": {"method": "r²SCAN+rVV10", "program": "dft", "energy_above_hull_meV_per_atom": 0, "magnetic_order": "none"}, "notes_on_the_results": {"notes": ["The remaining notes are on the crystal's structure and ground state.", "In r²SCAN+rVV10, a gap as narrow as this crystal's is often half the real one, or less."]}, "run_times": {"this_property": ["r²SCAN+rVV10 single point with band energies, 6 runs (7 atoms, 105 k-points): from 6 s (bands at 60 k-points) to 25 s (bands at 320 k-points) on 16 vCPUs (AMD EPYC), summing to 90 s.", "r²SCAN+rVV10 single point with band energies (7 atoms, 105 k-points, bands at 1 k-point): 24 s on 4 vCPUs (Intel Xeon).", "BoltzTraP2, band interpolation and Boltzmann transport (7 atoms, 3 bands, 789 irreducible k-points): 28 s on 4 vCPUs (AMD EPYC).", "Together these used 27 vCPU-minutes."]}}